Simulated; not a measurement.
{"formula": "Li2BiInSe4", "space_group": "P2/m", "property": "orbital make-up of the electronic states", "method": {"name": "r²SCAN, with Löwdin's projections of the states", "program": "our DFT code", "known_error": "In our tests on 61 crystals, our DFT code and VASP agreed within 0.05 eV on a centre and 1 point on a share nine times in ten, but another choice of orbitals often changes a share by 10 to 60% of itself, and typically moves a centre by 0.1 eV, or by 0.3 for an early metal's d and 0.7 for a metal's p."}, "notes": ["Our DFT code projects the states on free atoms' orbitals, made orthogonal by Löwdin's method, and our own script averages over energy, so counts and shares are approximate.", "A shell's centre is the mean energy of the middle 80% of its filled states, over all its element's atoms, and its marks are the means around their 10% and 90% points. Its count includes its share of the bonds, so a formally empty shell has one too.", "Energies are from the valence-band top, and states are counted down to −17 eV. A shell may have gaps between its marks, so its centre is a mean and needn't be a level. Weight in a distant band can pull a mark far out, and the centre too.", "The shares of the highest filled and the lowest empty state are means over any states that are degenerate with them. Those within 0.3 eV can differ, since a flatter band nearby can outweigh that state.", "The rest of the states lies in shells that aren't named, such as most elements' outer s, or in no orbital, as between the atoms. Most metals' empty p shells aren't projected on, so their neighbours' counts and shares take in part of that weight.", "These states are calculated without spin–orbit coupling, which would split Bi 6p, In 5p and Se 4p."], "caution": "The crystal's structure or ground state is in some doubt; see the notes after the results.", "values": {"filled_shells": {"Bi 6s": {"electrons_per_atom": 2.0, "centre_eV": -9.94, "lower_mark_eV": -13.5, "upper_mark_eV": -2.5}, "Bi 6p": {"electrons_per_atom": 2.2, "centre_eV": null, "lower_mark_eV": null, "upper_mark_eV": -1.9}, "In 5s": {"electrons_per_atom": 1.0, "centre_eV": -5.74, "lower_mark_eV": -11.2, "upper_mark_eV": -4.3}, "In 5p": {"electrons_per_atom": 1.6, "centre_eV": null, "lower_mark_eV": null, "upper_mark_eV": -1.8}, "Se 4p": {"electrons_per_atom": 4.8, "centre_eV": -2.15, "lower_mark_eV": -4.6, "upper_mark_eV": -0.7}}, "shares_within_0.3_eV_of_the_valence_band_top_percent": {"Se 4p": 84, "Bi 6s": 12, "Bi 6p": 1, "In 5p": 1, "the rest": 2}, "shares_within_0.3_eV_of_the_conduction_band_bottom_percent": {"In 5s": 46, "Se 4p": 30, "the rest": 23}, "shares_of_the_highest_filled_state_percent": {"Se 4p": 85, "Bi 6s": 13, "the rest": 1}, "shares_of_the_lowest_empty_state_percent": {"In 5s": 48, "Se 4p": 26, "the rest": 26}}, "structure": {"cell": {"a": 6.955, "b": 4.022, "c": 6.974, "beta": 109.28}, "sites": [["Li", "1a", 0, 0, 0], ["Li", "1f", 0, 0.5, 0.5], ["Bi", "1e", 0.5, 0.5, 0], ["In", "1g", 0.5, 0, 0.5], ["Se", "2m", 0.2414, 0, 0.735], ["Se", "2n", 0.2527, 0.5, 0.2654]], "relaxed_in": "r²SCAN", "starting_structure": "a calculated one from the Alexandria database"}, "ground_state": {"method": "r²SCAN", "program": "our DFT code", "energy_above_hull_meV_per_atom": 45, "magnetic_order": "none"}, "notes_on_the_results": {"notes": ["Part of Bi 6p lies far down, among the s bands, which pull its lower mark down to −10.8 eV, and can pull its centre too, which comes out at −4.01 eV, so neither is given as a value.", "Part of In 5p lies far down, among the s bands, which pull its lower mark down to −13.0 eV, and can pull its centre too, which comes out at −5.80 eV, so neither is given as a value.", "The remaining notes are on the crystal's structure and ground state.", "Spin–orbit coupling narrows the gap in r²SCAN little, if at all. In our tests on such compounds of Pb, Bi or Po, that gap was typically 20 to 30% narrower than HSE06's, which may itself be too wide."]}, "run_times": {"this_property": ["Our DFT code, r²SCAN single point with density of states (8 atoms, 175 k-points, 1,134-point k-mesh for the density of states): 23 s on 16 vCPUs (Intel Xeon)."]}}